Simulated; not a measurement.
{"formula": "Sr2Au3Ga4Si", "space_group": "P-4m2", "property": "surface energy and work function", "of": {"face": "(0 0 1)", "terminations": ["Sr, with Ga at 1.26 Å beneath it as cut", "Au, with 2 Ga at 1.42 Å beneath it as cut"]}, "method": {"name": "r²SCAN on a slab", "program": "dft", "known_error": "In our r²SCAN tests, work functions were 0.2 eV too low on average and up to 0.7 (37 faces of 16 crystals), and five elements' mean surface energies within 21% of measurement; compounds' are untested."}, "notes": ["The surface stress is rough: in our test on one face of a metal, it went from 0.8 to 1.9 N/m with the mesh and the thickness.", "The cut breaks 20.6 Sr–Au (3.38 Å), 20.6 Sr–Ga (3.50 Å) and 5.2 Au–Ga (2.57 Å) bonds per nm², for the two new faces together.", "The slab's two sides differ, so its energy and stress are their means, and any pair of numbers is in the order of the terminations.", "The slab is bare and stoichiometric. A learned potential (PET-OMat) chose its cut and starting positions, from which r²SCAN relaxed it, with its middle held. A reconstruction may have been missed, and no other thickness was tried.", "The values leave out spin–orbit coupling."], "values": {"mean_surface_energy_J_per_m2": 1.1, "work_function_eV": [2.14, 4.68], "mean_tensile_surface_stress_averaged_over_directions_N_per_m": 0.3, "outer_atoms_move_out_from_slab_middle_A": [{"Sr": -0.27}, {"Au": -0.11}]}, "structure": {"cell": {"a": 4.406, "c": 10.812}, "sites": [["Sr", "2g", 0, 0.5, 0.2482], ["Au", "1a", 0, 0, 0], ["Au", "2g", 0, 0.5, 0.6311], ["Ga", "1c", 0.5, 0.5, 0.5], ["Ga", "1d", 0, 0, 0.5], ["Ga", "2g", 0, 0.5, 0.8683], ["Si", "1b", 0.5, 0.5, 0]], "relaxed_in": "r²SCAN", "starting_structure": "a calculated one from the Alexandria database", "slab": {"atoms": 20, "thickness_A": 21.6, "surface_cell": {"a": 4.41, "b": 4.41, "gamma": 90.0}}}, "ground_state": {"method": "r²SCAN", "program": "dft", "energy_above_hull_meV_per_atom": 38, "magnetic_order": "none"}, "notes_on_the_results": {"notes": ["Another cut of this face gives 1.0 J/m², as the mean of its two sides."]}, "run_times": {"this_property": ["The learned potential PET-OMat, first guess at the structure, which DFT may not use (10 atoms): 12 s on 4 vCPUs (AMD EPYC).", "The learned potential PET-OMat, screening and relaxations of candidate slabs, 3 runs (at most 112 atoms): from 53 s (1 face) to 5.7 min (13 faces) on 16 vCPUs, summing to 7.9 min.", "r²SCAN relaxation in a fixed cell, 4 runs (cell with vacuum): from 53 s (30 atoms, 36 k-points, 5 steps) to 1.8 min (40 atoms, 18 k-points, 5 steps) on 16 vCPUs, summing to 5.4 min.", "r²SCAN single point, 8 runs: from 11 s (10 atoms, 1,014 k-points) to 1.8 min (40 atoms, 45 k-points, cell with vacuum) on 16 vCPUs, summing to 7.0 min.", "Together these used 5.4 vCPU-hours.", "These runs were for 4 cuts of its faces together."]}}